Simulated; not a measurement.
{"formula": "Cr3Ir", "space_group": "Pm-3n", "property": "sound speeds, the Debye temperature, and rough estimates of the thermal conductivity", "method": {"name": "Christoffel's equation for sound, starting from the crystal as relaxed in optB86b-vdW", "program": "VASP 6.6.1", "run_in": "optB86b-vdW", "by_quantity": ["Debye temperature, longitudinal speed of sound, transverse speed of sound: optB86b-vdW, from the elastic constants"], "in_general": "The elastic constants, from strained cells in the ground state's own method, give the speeds and the Debye temperature. Cahill's model gives the conductivity of a glass, and Slack's formula a rough one for the crystal, with no scattering calculated and the anharmonicity guessed from Poisson's ratio. In our test on 51 measured crystals, with r²SCAN's elastic constants, Slack's was typically off by a factor of 2.6, either way. The ground state's own program gives the stresses. Our own scripts fit the elastic constants to them, and apply the published formulas."}, "values": {"longitudinal_sound_speed_of_a_polycrystal_in_km/s": 5.65, "shear_sound_speed_of_a_polycrystal_in_km/s": 3.03, "Debye_mean_of_the_sound_speeds_in_km/s": 3.37, "highest_sound_speed_in_any_direction_in_km/s": 6.02, "lowest_sound_speed_in_any_direction_in_km/s": 2.75, "acoustic_impedance_of_a_polycrystal_in_MRayl": 65.7, "Debye_temperature_from_the_elastic_constants_in_K": 433, "least_lattice_thermal_conductivity_at_300_K_by_Cahill's_model_in_W/(m_K)": 1.05, "lattice_thermal_conductivity_at_300_K_by_Slack's_formula_in_W/(m_K)": null}, "structure": {"cell": {"a": 4.633}, "sites": [["Cr", "6c", 0.25, 0, 0.5], ["Ir", "2a", 0, 0, 0]], "relaxed_in": "optB86b-vdW", "starting_structure": "a measured one from the Crystallography Open Database"}, "notes_on_the_results": {"notes": ["Sound, from the elastic constants by VASP's optB86b-vdW: in a polycrystal 5.65 km/s lengthwise and 3.03 in shear, from a bulk modulus of 229 GPa, a shear modulus of 107 GPa and a density of 11.63 g/cm³. Its acoustic impedance is 65.7 MRayl.", "The three waves' speeds in km/s are 6.02, 2.75 and 2.75 along a. Over all directions they range from 2.75 to 6.02.", "Debye temperature: 433 K, from a mean speed of 3.37 km/s, which is over the single crystal's directions and weights the slowest waves most.", "Cahill's model gives 1.05 W/(m K) at 300 K for the conductivity that its lattice would have as a glass, which is roughly the least that it could have.", "In optB86b-vdW it is a metal, whose electrons carry and scatter heat, so Slack's estimate is left out."]}, "run_times": {"this_calculation": ["The learned potential PET-OMat, finite-difference Hessian to precondition DFT's relaxation, 6 runs (8 atoms): 7 to 10 s each on 4 vCPUs, summing to 49 s.", "VASP, optB86b-vdW relaxation in a fixed cell for the elastic constants, 6 runs (8 atoms, 15×15×15 k-mesh, spin-polarised): from 23 min (2 steps) to 4.4 h (4 steps) on 16 vCPUs, summing to 18 h.", "Together these used 293 vCPU-hours."]}}